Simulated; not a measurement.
{"formula": "TiCr2B4", "space_group": "Immm", "property": "magnetic ground state among collinear orders", "method": {"name": "r²SCAN", "program": "dft", "known_error": "On metals of V to Ni other than oxides and halides in our tests, it told rightly whether a magnet has a net moment or is an antiferromagnet in 82 of 96, made strong magnets' net moments 14% too large on average, and gave moments to 13 of 22 that have no magnetic order. Its competing phases and elements may have used any of our builds. Put on one zero, their energies agreed within 0.13 meV per atom in nine of ten, but about one magnetic run in fifty ended in another state."}, "notes": ["The moments are spins alone, and a site's is that within a sphere whose radius is about 0.4 of its atom's shortest bond.", "r²SCAN puts the magnetic metals Cr, Fe and Co too low in energy beside many of their compounds, so one that has been made can seem unstable, most of all where that element is among its competing phases.", "Plain r²SCAN's moments in the antiferromagnetic metals that we tested were about right where the measured ones are large, but 1 to 2 μB too high where those are about 2 μB or less. Plain r²SCAN also gives moments, small or large, to many metals that have no magnetic order."], "caution": "Some of these results are doubtful; see the notes after them.", "values": {"magnetic_order": "antiferromagnetic", "kind_of_order_is_decided_in_this_method": true, "net_moment_μB_per_formula_unit": 0.0, "site_moments_μB": {"Cr": [1.33, -1.33]}, "list_of_orders": [{"order": "the ground state's order (spins opposed in half of the Cr–Cr pairs at 2.69 Å, all at 2.97 Å, all at 3.10 Å and none at 4.86 Å)", "energy_meV_per_magnetic_atom": -64}, {"order": "spins opposed in half of the Cr–Cr pairs at 2.69 Å, none at 2.97 Å, all at 3.10 Å and all at 4.86 Å (1.0 μB on Cr)", "energy_meV_per_magnetic_atom": -22}, {"order": "spins opposed in half of the Cr–Cr pairs at 2.69 Å, all at 2.97 Å, none at 3.10 Å and none at 4.86 Å", "energy_meV_per_magnetic_atom": -11.2}, {"order": "parallel spins (1.0 μB on Cr)", "energy_meV_per_magnetic_atom": 0}, {"order": "spins opposed in all of the Cr–Cr pairs at 2.69 Å, none at 2.97 Å, none at 3.10 Å and all at 4.86 Å", "energy_meV_per_magnetic_atom": 6.1}]}, "structure": {"cell": {"a": 2.972, "b": 3.097, "c": 12.979}, "sites": [["Ti", "2a", 0, 0, 0], ["Cr", "4j", 0.5, 0, 0.1873], ["B", "4i", 0, 0, 0.4317], ["B", "4j", 0.5, 0, 0.3593]], "relaxed_in": "r²SCAN", "starting_structure": "a calculated one from the Alexandria database"}, "ground_state": {"method": "r²SCAN", "program": "dft", "energy_above_hull_meV_per_atom": 55}, "notes_on_the_results": {"notes": ["By their coarse meshes of k-points, the list's energies can be several meV off.", "Spins are opposed in half of the Cr–Cr pairs at 2.69 Å and in all at 2.97 Å. The spins form alternating (110) layers, 2.1 Å apart.", "This is the lowest state found from 22 collinear starts. The list's distances and energies, per Cr, are from rougher runs with fewer k-points, on one structure close to the final one. With the two compared states relaxed and with the full k-points, this state lies 49 meV per Cr below parallel spins. The list leaves out further states, from +6.3 up.", "In its magnetic order, a distortion strains the crystal by up to 0.3%, which is averaged out in the structure that is given."]}}